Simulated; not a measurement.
{"formula": "BP", "space_group": "F-43m", "property": "a dopant's or impurity's charge states, levels and formation energy", "of": {"defect": "Ti on B's site"}, "series": ["Guests on B's site in BP (F-43m)", "Ti on B's site in different crystals"], "results": {"r²SCAN": {"method": {"name": "r²SCAN supercell at one k-point, searched from several starting structures in PBEsol, with more supplied afterwards, corrected for its size, and set against HSE06's band edges, with the energies of the states that are stable or nearly so from a larger supercell of 128 atoms at four k-points", "program": "VASP 6.6.1 for the supercells and the alignment of the band edges, and our DFT code for the host's permittivities, gap in HSE06 and competing phases, with our own scripts for the search, the relaxations and the size correction", "known_error": "As it's run here, against 45 measured levels of 3d metals on a site (19 in Si or Ge), this method was 0.21 eV off on average, or 17% of the gap (101% at worst), and mostly too high, where guessing mid-gap is 24% off. Any that it didn't find in the gap (8) count as at its edge. That missed our pass mark, since it often mistook the change from one guest to another. As it's run here, 30 levels of 3d metals were 0.19 eV from measured ones on average, or 22% of their mean depth, and mostly too high. Any that it didn't find in the gap (1) count as at its edge. The tests of the method as it's run here weren't blind: the calculation, and our rules for which values count, were refined after results on those cases had been seen, though nothing was fitted to them. With earlier builds and no larger supercell, a blind test passed our mark on 28 levels of Ti to Cu, nearly all in tetrahedral semiconductors, whose depths were 0.18 eV from measured ones on average (21% of the mean depth), though both in gaps of over 3.5 eV were 0.8 eV too high. Formation energies were checked only for 8 interstitial 3d metals in Si, and were 0.43 eV (16%) from measured ones on average, and mostly too low.", "formation_energies": "They are VASP's, all lowered by 0.07 eV, which is our DFT code's difference from it on single points at a charge of +1, each with its own elements. That is because VASP's PAW files here are lighter."}, "values": {"host_band_gap_in_HSE06_eV": 1.96, "stable_charges": [1, 0, -1], "transition_levels": [{"charges": "+1/0", "rests_on": "the carrier's orbital in the distorted cell without it, which avoids self-interaction", "above_valence_band_eV": 1.28, "below_conduction_band_eV": 0.68, "kind": "electron localised at the defect"}, {"charges": "0/-1", "above_valence_band_eV": null, "below_conduction_band_eV": null}], "formation_energy_with_fermi_level_at_valence_band_top_eV": {"+2": 5.09, "+1": 4.42, "0": 5.7, "-1": 7.53, "-2": 10.4}, "formation_energy_with_fermi_level_in_mid_gap_eV": 5.4, "growth_for_these_energies": {"favours_the_defect": "most", "chemical_potentials_from_elements_at_0_K_eV": {"Ti": -2.24, "B": -0.56}, "in_equilibrium_with": ["solid TiP from the Materials Project"]}, "unpaired_electrons": {"+1": 0, "0": 1, "-1": 2}, "capture_of_a_carrier": {"charge_before": 0, "captures": "hole", "zero_phonon_line_eV": 1.28, "relaxation_energy_eV": 0.22, "mean_phonon_energy_meV": 41, "huang_rhys_factor": 5.4, "classical_barrier_to_nonradiative_capture_eV": 1.27, "emission_peak_if_radiative_eV": 1.06, "emission_width_at_300_K_eV": 0.28}}, "bader_charges": {"method": "Bader's partition of r²SCAN's density in our DFT code, on VASP's structures and spins, in units of e. They are usually much smaller than formal charges.", "by_the_cell's_charge": {"+1": {"guest": 1.43, "atom_that_it_replaces": 0.67, "nearest_neighbours": [{"element": "B", "count": 3, "mean_charge": 0.46, "in_the_perfect_crystal": 0.67}, {"element": "P", "count": 4, "mean_charge": -0.84, "in_the_perfect_crystal": -0.67}]}, "−1": {"guest": 1.23, "atom_that_it_replaces": 0.67, "nearest_neighbours": [{"element": "P", "count": 4, "mean_charge": -0.9, "in_the_perfect_crystal": -0.67}]}}}, "second_code": {"method": "Our DFT code repeated the stable states in r²SCAN as single points on VASP's structures and spins, with its own PAW files and its own energies of the elements. It then searched each for a lower electronic state, with the spin free and the atoms held. The structures, the band edges, any change in a larger supercell and any hydrogen-like estimate are taken from the first calculation, so those aren't checked. For a localised carrier only the closed shell at its structure was repeated, since its energy is taken from that.", "levels_above_valence_band": {"(+1/0)": {"VASP_eV": 1.28, "dft_eV": 1.29, "difference_as_percent_of_the_gap": 0.8}}, "formation_energy_from_the_elements_in_mid_gap": {"VASP_eV": 3.79, "dft_eV": 3.72, "difference_as_percent": -1.8}, "search_by_charge": {"+1": "It found no state more than 0.05 eV lower.", "−1": "It found no state more than 0.05 eV lower."}}}, "HSE06": {"method": {"name": "HSE06 supercell at one k-point, with the atoms relaxed from where r²SCAN left them after a search in PBEsol, and from the structures that were supplied afterwards, and corrected for its size, with r²SCAN's changes of energy in a larger supercell of 128 atoms at four k-points", "program": "Our DFT code, after the semilocal runs in VASP 6.6.1, with our own scripts for the search, the relaxations and the size correction", "known_error": "As it's run here, against 45 measured levels of 3d metals on a site (19 in Si or Ge), this method was 0.18 eV off on average, or 16% of the gap (101% at worst), where guessing mid-gap is 24% off. Any that it didn't find in the gap (7) count as at its edge. That missed our pass mark, since it often mistook the change from one guest to another. As it's run here, 30 levels of 3d metals were 0.18 eV from measured ones on average, or 21% of their mean depth. Any that it didn't find in the gap (5) count as at its edge. The tests of the method as it's run here weren't blind: the calculation, and our rules for which values count, were refined after results on those cases had been seen, though nothing was fitted to them."}, "values": {"host_band_gap_eV": 1.96, "stable_charges": [1, 0, -1], "transition_levels": [{"charges": "+1/0", "above_valence_band_eV": 1.18, "below_conduction_band_eV": 0.78}, {"charges": "0/-1", "above_valence_band_eV": 1.71, "below_conduction_band_eV": 0.25}], "capture_of_a_carrier": {"charge_before": 0, "captures": "hole", "zero_phonon_line_eV": 1.18, "relaxation_energy_eV": 0.22, "mean_phonon_energy_meV": 41, "huang_rhys_factor": 5.4, "classical_barrier_to_nonradiative_capture_eV": 1.02, "emission_peak_if_radiative_eV": 0.96, "emission_width_at_300_K_eV": 0.28}}}, "DD-RSH-CAM": {"method": {"name": "DD-RSH-CAM supercell at one k-point, with the atoms relaxed from where r²SCAN left them after a search in PBEsol, and from the structures that were supplied afterwards, and corrected for its size, with r²SCAN's changes of energy in a larger supercell of 128 atoms at four k-points", "program": "Our DFT code, after the semilocal runs in VASP 6.6.1, with our own scripts for the search, the relaxations and the size correction", "known_error": "As it's run here, against 42 measured levels of 3d metals on a site (19 in Si or Ge), this method was 0.23 eV off on average, or 19% of the gap (89% at worst), where guessing mid-gap is 24% off. Any that it didn't find in the gap (7) count as at its edge. That missed our pass mark, since it often mistook the change from one guest to another. It gave no value for 3 more. As it's run here, 27 levels of 3d metals were 0.44 eV from measured ones on average, or 51% of their mean depth. We count that as a miss. Any that it didn't find in the gap (7) count as at its edge. It gave no value for 3 more, which may be the harder ones. The tests of the method as it's run here weren't blind: the calculation, and our rules for which values count, were refined after results on those cases had been seen, though nothing was fitted to them."}, "values": {"host_band_gap_eV": 1.95, "stable_charges": [1, 0, -1], "transition_levels": [{"charges": "+1/0", "above_valence_band_eV": 1.18, "below_conduction_band_eV": 0.77}, {"charges": "0/-1", "above_valence_band_eV": 1.71, "below_conduction_band_eV": 0.24}], "capture_of_a_carrier": {"charge_before": 0, "captures": "hole", "zero_phonon_line_eV": 1.18, "relaxation_energy_eV": 0.25, "mean_phonon_energy_meV": 40, "huang_rhys_factor": 6.3, "classical_barrier_to_nonradiative_capture_eV": 0.86, "emission_peak_if_radiative_eV": 0.93, "emission_width_at_300_K_eV": 0.29}}}}, "agreement": "The functionals r²SCAN, HSE06 and DD-RSH-CAM agree that this defect can turn positive (a donor level) or negative (an acceptor level), and that it is stable at a charge of +1, 0 and −1. A level counts here however deep it is, and needn't dope the crystal. Of the levels that can be compared, (+1/0) differs most: r²SCAN, HSE06 and DD-RSH-CAM put it 65%, 60% and 61% of the way up their gaps, and differ by 5% of the gap. Levels that aren't settled in r²SCAN are left out of this comparison, and may differ more. These results aren't independent: they share the structures that were supplied, the hybrids otherwise start from r²SCAN's structures and spins, or from each other's, and try no other charge, and r²SCAN takes HSE06's band edges.", "formation_energy_from_the_elements_in_mid_gap": {"about": "The guest comes from its element at 0 K, and any atom that it replaces returns to its own, so no compound limits their chemical potentials. The Fermi level is in the middle of HSE06's gap, and each method has its own lowest charge there. The elements have r²SCAN's structures and magnetic orders in each method, but for weak moments and moves worth under 0.05 eV, and any change that r²SCAN found in a larger supercell is added in each. Unless it's noted otherwise, the r²SCAN and rev-vdW-DF2 values are VASP's, shifted by our DFT code's difference from it on single points in r²SCAN. The HSE06 value comes from the same code and supercells as its levels, with no dispersion forces. The rev-vdW-DF2 value comes from single points in VASP on r²SCAN's structures and spins, at each charge within 0.5 eV of the lowest in r²SCAN. HSE06's and rev-vdW-DF2's formation energies haven't been checked against measurements. HSE06's value rests on elemental Ti, and a hybrid is poorly suited to a metal with partly filled d bands.", "r²SCAN": {"program": "VASP, shifted towards our DFT code", "charge": 1, "energy_eV": 3.72}, "HSE06": {"program": "our DFT code", "charge": 1, "energy_eV": 3.76, "by_charge_with_fermi_level_at_valence_band_top_eV": {"+1": 2.78, "0": 3.96, "−1": 5.67}}, "rev-vdW-DF2": {"program": "VASP, shifted towards our DFT code", "charge": 1, "energy_eV": 3.75}, "agreement": {"on_the_sign": "they agree", "spread_eV": 0.04, "spread_as_percent_of_the_mean_size": 1}}, "explaining_quantities": {"about": "These are for the first supercell, and the charges that came out stable, except those whose energy is only an estimate. Each functional relaxes from the last one's structure, and stops once it's predicted to gain under 8 meV more (16 in r²SCAN, after its first step), so distances may be a few hundredths of an Å off its own minimum, or still the last one's. One k-point can split bonds that should be equal, by as much as 6% for a soft centre in a narrow gap, and so a splitting of that size doesn't show a real distortion. A guest's move off its site may be false too. Orbitals are Kohn–Sham ones at the supercell's one k-point, which misses the band edges, and count from that functional's own valence-band top with no correction for the cell's charge, so they aren't transition levels. The nearest atoms needn't all be bonded.", "host_band_edges_on_r²SCAN's_structure_with_the_mean_potentials_aligned": {"r²SCAN": {"valence_band_top_eV": 0.0, "conduction_band_bottom_eV": 1.44}, "HSE06": {"valence_band_top_eV": -0.38, "conduction_band_bottom_eV": 1.58}}, "host_static_permittivity_in_r²SCAN_principal_values": [8.8, 8.8, 8.8], "r²SCAN": {"moments_and_shares": "within VASP's atomic spheres", "nearest_atoms_of_the_replaced_atom_Å": {"P": [1.96, 1.96, 1.97, 1.97]}, "by_charge": {"+1": {"nearest_atoms_Å": {"P": [2.2, 2.2, 2.22, 2.67], "B": [2.58, 2.58, 2.63]}, "guest_off_its_site_Å": 0.87, "largest_move_of_a_host_atom_Å": 0.36, "the_cell's_moment_μB": 0, "highest_filled_orbital": {"eV": -0.26, "percent_on_the_guest": 19}, "lowest_empty_orbital": {"eV": 1.58, "percent_on_the_guest": 68}}, "0": {"nearest_atoms_Å": {"P": [2.2, 2.21, 2.22], "B": [2.45, 2.47, 2.51]}, "guest_off_its_site_Å": 1.09, "largest_move_of_a_host_atom_Å": 0.36, "percent_of_the_trapped_carrier_on_the_guest": 70}, "-1": {"nearest_atoms_Å": {"P": [2.21, 2.22, 2.25, 2.26]}, "guest_off_its_site_Å": 0.11, "largest_move_of_a_host_atom_Å": 0.32, "the_cell's_moment_μB": 2, "moment_on_the_guest_μB": 1.14, "highest_filled_orbital": {"eV": 1.47, "percent_on_the_guest": 76}, "lowest_empty_orbital": {"eV": 2.04, "percent_on_the_guest": 13}}}}, "HSE06": {"moments_and_shares": "Hirshfeld's and Voronoi's, in our DFT code", "nearest_atoms_of_the_replaced_atom_Å": {"P": [1.96, 1.96, 1.97, 1.97]}, "by_charge": {"+1": {"nearest_atoms_Å": {"P": [2.21, 2.21, 2.23, 2.63], "B": [2.58, 2.58, 2.64]}, "guest_off_its_site_Å": 0.86, "largest_move_of_a_host_atom_Å": 0.38, "the_cell's_moment_μB": 0, "highest_filled_orbital": {"eV": -0.32, "percent_on_the_guest": 12}, "lowest_empty_orbital": {"eV": 2.21, "percent_on_the_guest": 29}}, "0": {"no_atom_moved_in_this_functional": true, "nearest_atoms_Å": {"P": [2.2, 2.21, 2.22], "B": [2.45, 2.47, 2.51]}, "guest_off_its_site_Å": 1.09, "largest_move_of_a_host_atom_Å": 0.36, "the_cell's_moment_μB": 1, "moment_on_the_guest_μB": 0.6, "highest_filled_orbital": {"eV": 0.97, "percent_on_the_guest": 49}, "lowest_empty_orbital": {"eV": 2.44, "percent_on_the_guest": 11}}, "-1": {"nearest_atoms_Å": {"P": [2.22, 2.22, 2.26, 2.26]}, "guest_off_its_site_Å": 0.11, "largest_move_of_a_host_atom_Å": 0.33, "the_cell's_moment_μB": 2, "moment_on_the_guest_μB": 1.24, "highest_filled_orbital": {"eV": 1.35, "percent_on_the_guest": 56}, "lowest_empty_orbital": {"eV": 2.6, "percent_on_the_guest": 3}}}}, "DD-RSH-CAM": {"moments_and_shares": "Hirshfeld's and Voronoi's, in our DFT code", "nearest_atoms_of_the_replaced_atom_Å": {"P": [1.96, 1.96, 1.97, 1.97]}, "by_charge": {"+1": {"nearest_atoms_Å": {"P": [2.2, 2.21, 2.23, 2.65], "B": [2.58, 2.58, 2.64]}, "guest_off_its_site_Å": 0.87, "largest_move_of_a_host_atom_Å": 0.37, "the_cell's_moment_μB": 0, "highest_filled_orbital": {"eV": -0.32, "percent_on_the_guest": 11}, "lowest_empty_orbital": {"eV": 2.26, "percent_on_the_guest": 24}}, "0": {"nearest_atoms_Å": {"P": [2.21, 2.21, 2.23], "B": [2.44, 2.45, 2.48]}, "guest_off_its_site_Å": 1.12, "largest_move_of_a_host_atom_Å": 0.36, "the_cell's_moment_μB": 1, "moment_on_the_guest_μB": 0.62, "highest_filled_orbital": {"eV": 0.79, "percent_on_the_guest": 49}, "lowest_empty_orbital": {"eV": 2.44, "percent_on_the_guest": 10}}, "-1": {"nearest_atoms_Å": {"P": [2.22, 2.23, 2.26, 2.27]}, "guest_off_its_site_Å": 0.11, "largest_move_of_a_host_atom_Å": 0.34, "the_cell's_moment_μB": 2, "moment_on_the_guest_μB": 1.25, "highest_filled_orbital": {"eV": 1.22, "percent_on_the_guest": 56}, "lowest_empty_orbital": {"eV": 2.59, "percent_on_the_guest": 2}}}}}, "structure": {"host": {"relaxed_in": "r²SCAN", "relaxed_by": "our DFT code", "cell": {"a": 4.536}, "sites": [["B", "4a", 0, 0, 0], ["P", "4c", 0.25, 0.25, 0.25]], "starting_structure": "a measured one from the Crystallography Open Database"}, "defect_in_r²SCAN": {"supercell_vectors_Å": [[-6.804, 0.0, 6.804], [0.0, 6.804, 6.804], [-6.804, 6.804, 0.0]], "the_16_nearest_atoms_from_the_guest_by_charge_Å": {"+1": [["P", 1.9, 0.8, 0.75], ["P", -0.8, -1.91, 0.75], ["P", -0.79, 0.78, -1.93], ["B", 0.51, 1.81, 1.76], ["B", -1.81, -0.52, 1.76], ["B", -1.82, 1.81, -0.58], ["P", 1.52, -1.52, -1.59], ["P", -0.63, 0.62, 2.86], ["P", -0.64, 2.92, 0.57], ["P", -2.92, 0.63, 0.57], ["B", 2.82, -0.52, 1.79], ["B", 0.51, -2.82, 1.78], ["B", 2.81, 1.82, -0.57], ["B", -1.83, -2.82, -0.58], ["B", 0.5, 1.81, -2.86], ["B", -1.82, -0.51, -2.86]], "0": [["P", -0.57, -2.01, 0.7], ["P", 2.01, 0.61, 0.67], ["P", -0.61, 0.67, -2.02], ["B", -1.64, 1.69, -0.67], ["B", -1.64, -0.66, 1.73], ["B", 0.7, 1.68, 1.72], ["P", 1.66, -1.62, -1.62], ["P", -2.74, 0.49, 0.51], ["P", -0.45, 2.78, 0.51], ["P", -0.45, 0.49, 2.82], ["B", -1.64, -0.63, -2.92], ["B", -1.64, -2.94, -0.6], ["B", 0.69, 1.69, -2.93], ["B", 2.97, 1.68, -0.6], ["B", 0.69, -2.96, 1.73], ["B", 2.99, -0.64, 1.73]], "-1": [["P", 1.31, 1.31, 1.2], ["P", -1.31, -1.32, 1.21], ["P", 1.26, -1.25, -1.39], ["P", -1.25, 1.26, -1.39], ["B", -2.3, 0.01, 2.2], ["B", 0.01, -2.3, 2.2], ["B", 0.0, 2.31, 2.2], ["B", 2.31, 0.0, 2.2], ["B", -2.29, -2.29, -0.12], ["B", -2.29, 2.3, -0.13], ["B", 2.3, -2.29, -0.13], ["B", 2.3, 2.3, -0.12], ["B", 0.01, -2.29, -2.4], ["B", -2.28, 0.01, -2.4], ["B", 2.29, 0.0, -2.4], ["B", 0.0, 2.29, -2.4]]}}}, "notes": {"on all the methods": ["Charges from +2 to −3 were calculated, in a supercell of 54 atoms whose images lie 9.6 Å apart. There, at one mean-value k-point, away from Γ, VASP relaxed 69 defect structures with PBEsol, and then, with r²SCAN, the best at each charge that the defect held. A relaxation stops, often at its first step in the second functional, once it is predicted to gain under 4 meV more in the first or 8 meV in the second (16 after its first step), and that gain is counted. One that runs out of steps may have up to 50 meV left. The size correction (after Kumagai and Oba) uses a static permittivity of 8.8. Of the structures in PBEsol, 24 began from random distortions, at charges of +1 and 0. Where PBEsol left other forms near the best there, the lowest few were relaxed in r²SCAN too. Last, six in PBEsol began from the best structure of a nearby charge, which led to a lower state at a charge of −1, −2 and −3. That stage, with its finds carried to nearby charges, lowered the first supercell's own state by 0.44 eV at −1, 0.26 eV at −2 and 0.42 eV at −3. After all that, one more structure was supplied, since other runs of ours suggested a lower state or a further stable charge. At −1 there was one from an earlier pass of this study's search in PBEsol, at the same charge or the next. That one was relaxed in r²SCAN in the first supercell and, if it was sound there, in the larger one, which decides. That lowered r²SCAN's own state by 0.24 eV at −1. No such find was supplied at other charges, whose changes in the larger supercell stay as they were.", "Only the nearest neighbours are listed, so longer bonds may be left out.", "Every value leaves out spin–orbit coupling, which in r²SCAN hardly changes the host's gap.", "The host was relaxed with its symmetry kept. On a coarser k-mesh that both codes took, VASP's gap with the supercell's PAW files differs from our DFT code's in HSE06 by −0.009 eV (−0.5%), and in DD-RSH-CAM by +0.012 eV (+0.6%).", "DD-RSH-CAM's share of exact exchange comes from the electronic permittivity in r²SCAN, and wasn't made self-consistent. Fitted to the screening in the random-phase approximation on r²SCAN's bands, its inverse range is 1.42 Å⁻¹.", "The search can still miss a lower structure. In 91 settled defects of a random sample, twelve further random starting structures at each charge that they held lowered the least energy at some Fermi level by over 0.1 eV in 11, in r²SCAN's first supercell. The median of those falls was 0.4 eV (17% of the gap), and the largest 1.9 eV. Counting unstable charges too, 27 of 424 states fell by over 0.1 eV. This record's values include no such further random structures.", "At a charge of −1, −2 and −3, the search's last stage replaced its earlier state, for a gain of under 0.5 eV. That earlier state could still be the lower in a larger supercell or a hybrid.", "To scale any error here, 0.1 eV is 5.1% of this crystal's gap in HSE06. The tests and other runs of ours that the methods' notes cite mostly used earlier builds of the programs."], "on r²SCAN": ["Aligned by the mean electrostatic potential, HSE06's valence-band top lies 0.38 eV below r²SCAN's, and its conduction-band bottom 0.14 eV above r²SCAN's, whose gap is 1.44 eV with the supercell's settings. Unless it is said below, a deep level stays put while those edges move, so its depth changes by that edge's shift.", "With r²SCAN, VASP also relaxed the states that are stable or nearly so in a larger supercell, of 128 atoms whose images lie 12.8 Å apart, and corrected them likewise. That changed their energies by +0.16 eV at +1, 0.00 eV at 0, −0.08 eV at 0 with the electron trapped and −0.49 eV at −1. In that cell they and the perfect crystal were last relaxed with four k-points in place of one, which by itself changed their energies by up to 0.11 eV, except that a state with a trapped or a widely spread carrier kept one, and takes that change from a state without it. The results include those changes, while the structures and the relaxation that follows a capture are the first cell's. Any other charge takes the change of the nearest one that was repeated without a trapped carrier. Counting from the valence-band top, the first cell alone gave (+1/0) at 1.52 eV. A still larger cell might move (+1/0) and the formation energy by up to as much again, either way.", "At the level (+1/0) the electron is localised on a single Ti (one with 7 P neighbours). Its energy is taken from the orbital that it fills, in the distorted cell with that orbital empty, since r²SCAN would spread it out, and moves with the conduction-band bottom from r²SCAN to HSE06. The level (0/−1) isn't settled, since if the localised electron comes out too deep, it comes out too near the conduction band. The crossing (+1/−1) doesn't depend on that, and lies 1.56 eV above the valence-band top.", "At a charge of +1, it has 4 P at 2.20 to 2.67 Å and 3 B at 2.58 to 2.63 Å, where B had 4 P at 1.96 Å, and lies 0.9 Å off the site. At a charge of −1, with two unpaired electrons and 78% of the atoms' spin on one Ti, it has 4 P at 2.21 to 2.26 Å, where B had 4 P at 1.96 Å. At a charge of 0 the defect has the localised electron. 70% of its orbital is on one Ti. The Ti's 7 bonds to P, of 2.20 to 3.04 Å, change by between −0.21 and +0.15 Å. The Ti moves 0.22 Å relative to those neighbours.", "At a charge of 0 the defect can capture a hole from the valence-band top, which frees 1.28 eV. The atoms then move, by 1.7 amu^½ Å in mass-weighted distance, and give 0.22 eV to phonons, so the emission peaks at 1.06 eV. By the forces that set off that motion, the phonons' mean energy is 41 meV, and so the Huang–Rhys factor is 5.4. That makes the band 0.22 eV wide at half its height in the cold, and 0.28 eV at 300 K. The two states' parabolas cross 1.3 eV up, which is the classical barrier to capture without light. Any error in HSE06's gap passes into these energies. Stiff modes rule the phonons' mean energy, so the Huang–Rhys factor is a lower bound. This isn't the light of a transition within Ti's own d or f shells, which wasn't calculated. In our tests of an earlier version of this method in GaN, emission peaks were 0.15 to 0.9 eV too low, or 4 to 26% of its gap. This capture's relaxation rests on one k-point in the first supercell, and has no usable check on more. ", "Where Ti has a partly filled d or f shell, its levels are less sure, since r²SCAN misplaces such a shell.", "These numbers aren't settled, and are only for information. Counted from the valence-band top, the runs put the level (0/−1) at 1.84 eV.", "With the Fermi level at the valence-band top, the formation energy is 13.52 eV at a charge of −3. By these runs that charge is never stable, and in a larger cell the defect may not keep it.", "The supercell's shape and volume were held, and the strain around this Ti reaches its images, so the formation energies may be too high or too low.", "At a charge of +2, where it isn't stable, the last carriers may be the band's own, which only so small a cell holds near the defect. The charge 0 is stable by only 0.28 eV, which is within this method's error, so it may not be stable at all.", "The chemical potentials rest on energies at 0 K in r²SCAN, by our DFT code, of the elements, the host and any competing phases, each relaxed within its symmetry and searched for lower magnetic states in small cells. Those phases were picked from lists of known and predicted crystals by earlier calculations and learned potentials' estimates, so one may have been missed. Unmeasured cells that seem to be only the host with a little of the guest weren't counted.", "The formation energy depends only on the difference between the two chemical potentials, and other pairs may give the same."], "on HSE06": ["Our DFT code then relaxed the perfect cell and nine of the defect's structures in HSE06, on the same lattice. The perfect cell's atoms hardly moved. The valence-band top is the perfect cell's highest level, moved by HSE06's step from its k-point to the true top, and the gap of 2.0 eV is HSE06's by our DFT code.", "At each structure's end our DFT code searched for a lower electronic state, with the net spin free. The atoms were held in that search, so it can miss a state that is lower only once they have moved. For the states that count it found none more than 0.03 eV lower.", "Last, this hybrid relaxed the defect straight from each supplied structure. At −1 that gave the state that counts, whose gain on relaxing is from there.", "With r²SCAN, VASP also relaxed the states that are stable or nearly so in a larger supercell, of 128 atoms whose images lie 12.8 Å apart, and corrected them likewise. That changed their energies by +0.16 eV at +1, −0.08 eV at 0 and −0.49 eV at −1. In that cell they and the perfect crystal were last relaxed with four k-points in place of one, which by itself changed their energies by up to 0.11 eV, except that a state with a trapped or a widely spread carrier kept one, and takes that change from a state without it. HSE06 wasn't run in that cell, and its energies at those charges are given the same changes. A still larger cell might move a level by up to as much again, either way. Any other charge takes the change of the nearest one that was repeated without a trapped carrier. Where its own electron is spread and not trapped, that state takes the change of the one without it.", "As the Fermi level rises through the gap, the defect's charge goes from +1 to 0, then −1. (+1/0) lies 1.18 eV above the valence-band top and 0.78 eV below the conduction-band bottom. (0/−1) lies 1.71 eV above the valence-band top and 0.25 eV below the conduction-band bottom.", "Counting from the valence-band top, the study from r²SCAN's energies, in the same gap, has (+1/0) at 1.28 eV; (0/−1) unsettled at 1.84 eV. That study's energy at a charge of 0 isn't plain r²SCAN's, whose self-interaction tends to spread a carrier. The trapped electron's energy is taken from its orbital, as calculated in the same structure without that carrier.", "At a charge of +1, it has 4 P at 2.21 to 2.63 Å and 3 B at 2.58 to 2.64 Å, where B had 4 P at 1.96 Å, and lies 0.9 Å off the site. At a charge of 0, with one unpaired electron and 60% of the atoms' spin on one Ti, it has 3 P at 2.21 Å and 3 B at 2.45 to 2.51 Å, where B had 4 P at 1.96 Å (of which 1 P is now 2.83 Å away), and lies 1.1 Å off the site. At a charge of −1, with two unpaired electrons and 62% of the atoms' spin on one Ti, it has 4 P at 2.22 to 2.26 Å, where B had 4 P at 1.96 Å.", "The defect's own relaxation in HSE06 gained 0.02 eV at +2, 0.01 eV at +1, 0.00 eV at 0, 0.01 eV at −1, 0.01 eV at −2 and 0.01 eV at −3. With self-interaction taken out, the study in r²SCAN traps an electron 0.68 eV from the conduction-band bottom, at a charge of 0. Methods can differ by half an eV or more on such a carrier, even on one structure.", "At a charge of 0 the defect can capture a hole from the valence-band top, which frees 1.18 eV. The atoms then move, by 1.8 amu^½ Å in mass-weighted distance, and give 0.22 eV to phonons, so the emission peaks at 0.96 eV. By the forces that set off that motion, the phonons' mean energy is 41 meV, and so the Huang–Rhys factor is 5.4. That makes the band 0.23 eV wide at half its height in the cold, and 0.28 eV at 300 K. The two states' parabolas cross 1.0 eV up, which is the classical barrier to capture without light. Any error in HSE06's gap passes into these energies. Stiff modes rule the phonons' mean energy, so the Huang–Rhys factor is a lower bound. This isn't the light of a transition within Ti's own d or f shells, which wasn't calculated. This hybrid's light, as it's calculated here, wasn't checked against measurement. This capture's relaxation rests on one k-point in the first supercell, and has no usable check on more. ", "Where Ti has a partly filled d or f shell, its levels are less sure, since its starting structures and spins come mostly from semilocal functionals, and a hybrid too can misplace such a shell."], "on DD-RSH-CAM": ["Our DFT code then relaxed the perfect cell and nine of the defect's structures in DD-RSH-CAM, on the same lattice. The perfect cell's atoms hardly moved. The valence-band top is the perfect cell's highest level, moved by DD-RSH-CAM's step from its k-point to the true top, and the gap of 2.0 eV is DD-RSH-CAM's by our DFT code. DD-RSH-CAM's share of exact exchange falls from 100% at short range to 11% at long range, which is the inverse of the crystal's electronic permittivity, and is half way between at 0.3 Å.", "At each structure's end our DFT code searched for a lower electronic state, with the net spin free. The atoms were held in that search, so it can miss a state that is lower only once they have moved. For the states that count it found none more than 0.03 eV lower.", "Last, this hybrid relaxed the defect straight from each supplied structure. At −1 that gave the state that counts, whose gain on relaxing is from there.", "With r²SCAN, VASP also relaxed the states that are stable or nearly so in a larger supercell, of 128 atoms whose images lie 12.8 Å apart, and corrected them likewise. That changed their energies by +0.16 eV at +1, −0.08 eV at 0 and −0.49 eV at −1. In that cell they and the perfect crystal were last relaxed with four k-points in place of one, which by itself changed their energies by up to 0.11 eV, except that a state with a trapped or a widely spread carrier kept one, and takes that change from a state without it. DD-RSH-CAM wasn't run in that cell, and its energies at those charges are given the same changes. A still larger cell might move a level by up to as much again, either way. Any other charge takes the change of the nearest one that was repeated without a trapped carrier. Where its own electron is spread and not trapped, that state takes the change of the one without it.", "As the Fermi level rises through the gap, the defect's charge goes from +1 to 0, then −1. (+1/0) lies 1.18 eV above the valence-band top and 0.77 eV below the conduction-band bottom. (0/−1) lies 1.71 eV above the valence-band top and 0.24 eV below the conduction-band bottom.", "Counting from the valence-band top, the study from r²SCAN's energies, in HSE06's gap of 2.0 eV, has (+1/0) at 1.28 eV; (0/−1) unsettled at 1.84 eV. That puts (+1/0) 0.68 eV below HSE06's conduction-band bottom. That study's energy at a charge of 0 isn't plain r²SCAN's, whose self-interaction tends to spread a carrier. The trapped electron's energy is taken from its orbital, as calculated in the same structure without that carrier.", "At a charge of +1, it has 4 P at 2.20 to 2.65 Å and 3 B at 2.58 to 2.64 Å, where B had 4 P at 1.96 Å, and lies 0.9 Å off the site. At a charge of 0, with one unpaired electron and 62% of the atoms' spin on one Ti, it has 3 P at 2.22 Å and 3 B at 2.44 to 2.48 Å, where B had 4 P at 1.96 Å (of which 1 P is now 2.85 Å away), and lies 1.1 Å off the site. At a charge of −1, with two unpaired electrons and 63% of the atoms' spin on one Ti, it has 4 P at 2.22 to 2.27 Å, where B had 4 P at 1.96 Å.", "The defect's own relaxation in DD-RSH-CAM gained 0.02 eV at +2, 0.01 eV at +1, 0.01 eV at 0, 0.01 eV at −1, 0.01 eV at −2 and 0.01 eV at −3. With self-interaction taken out, the study in r²SCAN traps an electron 0.68 eV from the conduction-band bottom, at a charge of 0. Methods can differ by half an eV or more on such a carrier, even on one structure.", "At a charge of 0 the defect can capture a hole from the valence-band top, which frees 1.18 eV. The atoms then move, by 2.0 amu^½ Å in mass-weighted distance, and give 0.25 eV to phonons, so the emission peaks at 0.93 eV. By the forces that set off that motion, the phonons' mean energy is 40 meV, and so the Huang–Rhys factor is 6.3. That makes the band 0.24 eV wide at half its height in the cold, and 0.29 eV at 300 K. The two states' parabolas cross 0.86 eV up, which is the classical barrier to capture without light. Any error in DD-RSH-CAM's gap passes into these energies. Stiff modes rule the phonons' mean energy, so the Huang–Rhys factor is a lower bound. This isn't the light of a transition within Ti's own d or f shells, which wasn't calculated. This hybrid's light, as it's calculated here, wasn't checked against measurement. This capture's relaxation rests on one k-point in the first supercell, and has no usable check on more. ", "Where Ti has a partly filled d or f shell, its levels are less sure, since its starting structures and spins come mostly from semilocal functionals, and a hybrid too can misplace such a shell."]}, "run_times": ["HSE06 single point, with a search for lower states, in our DFT code, 2 runs (54 atoms): 27 to 46 s each on 8 vCPUs (AMD EPYC).", "HSE06 relaxation, with a search for lower states, in our DFT code, 10 runs (54 atoms): 23 to 471 s each on 8 vCPUs (AMD EPYC, Intel Xeon).", "HSE06 band edges of the host in our DFT code (2 atoms): 7 s on 16 vCPUs (AMD EPYC).", "DD-RSH-CAM single point, with a search for lower states, in our DFT code, 2 runs (54 atoms): 30 to 90 s each on 8 vCPUs (AMD EPYC).", "DD-RSH-CAM relaxation, with a search for lower states, in our DFT code, 10 runs (54 atoms): 27 to 764 s each on 8 vCPUs (AMD EPYC, Intel Xeon).", "DD-RSH-CAM band edges of the host in our DFT code (2 atoms): 8 s on 16 vCPUs (AMD EPYC).", "HSE06 single point of a reference in our DFT code, 2 runs (2 to 12 atoms): 13 to 21 s each on 8 vCPUs (AMD EPYC).", "r²SCAN single point, with a search for lower states, in our DFT code, 4 runs (54 atoms): 19 to 30 s each on 8 vCPUs (AMD EPYC).", "r²SCAN single point of a reference in our DFT code, 2 runs (2 to 12 atoms): 5 s each on 8 vCPUs (AMD EPYC)."]}